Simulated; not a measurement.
{"formula": "Co2MnAl", "space_group": "Fm-3m", "property": "surface energy and work function", "of": {"face": "(1 1 1)", "termination": "half a plane of Mn, with Co at 0.82 Å beneath it as cut"}, "method": {"name": "r²SCAN on a slab", "program": "dft", "known_error": "In our r²SCAN tests on four faces of Fe and Ni, work functions were 0.25 to 1.0 eV too low, and Fe's mean surface energy matched measurement; other magnets' are untested."}, "notes": ["The slab was started in the crystal's magnetic order, and no other was tried at the face.", "The surface stress is rough: in our test on one face of a metal, it went from 0.8 to 1.9 N/m with the mesh and the thickness.", "The moments are sizes, for each element's outermost atoms, however deep those lie. Each is within a sphere whose radius is about 0.4 of its atom's shortest bond, so a change in that bond at the face changes the value by that alone.", "The cut leaves half of one plane on each side, and a face that ends in a whole plane can have very different values.", "The cut breaks 28.8 Co–Mn (2.45 Å), 21.6 Co–Co (2.83 Å), 21.6 Mn–Al (2.83 Å) and 14.4 Co–Al (2.45 Å) bonds per nm², for the two new faces together.", "The slab is bare and stoichiometric. A learned potential (PET-OMat) chose its cut and starting positions, from which r²SCAN relaxed it. A reconstruction may have been missed, and no other thickness was tried.", "The remaining notes are on the crystal's structure and ground state.", "r²SCAN can give a metal moments that are too large, or that the real one lacks, and can choose the wrong order."], "values": {"surface_energy_J_per_m2": 2.7, "work_function_eV": 4.14, "tensile_surface_stress_averaged_over_directions_N_per_m": -0.3, "outer_atoms_move_out_from_slab_middle_A": {"Mn": -0.03}, "moment_within_spheres_of_topmost_atoms_μB": {"Mn": 3.79, "Co": 1.54}, "their_moment_within_spheres_in_the_crystal_μB": {"Mn": 2.86, "Co": 0.85}}, "structure": {"cell": {"a": 5.661}, "sites": [["Co", "8c", 0.25, 0.25, 0.25], ["Mn", "4a", 0, 0, 0], ["Al", "4b", 0.5, 0.5, 0.5]], "relaxed_in": "r²SCAN", "starting_structure": "a calculated one from the Materials Project", "slab": {"atoms": 32, "thickness_A": 13.1, "surface_cell": {"a": 4.0, "b": 6.93, "gamma": 90.0}}}, "ground_state": {"method": "r²SCAN", "program": "dft", "energy_above_hull_meV_per_atom": 0, "magnetic_order": "ferromagnetic"}, "notes_on_the_results": {"notes": ["Another cut of this face gives 2.65 J/m², as the mean of its two sides."]}, "run_times": {"this_property": ["The learned potential PET-OMat, first guess at the structure, which DFT may not use (4 atoms): 8 s on 4 vCPUs (AMD EPYC).", "The learned potential PET-OMat, screening and relaxations of candidate slabs, 3 runs (at most 96 atoms): from 31 s (1 face) to 63 s (7 faces) on 16 vCPUs (AMD EPYC), summing to 2.1 min.", "r²SCAN relaxation in a fixed cell, 5 runs (spin-polarised, cell with vacuum): from 92 s (16 atoms, 81 k-points, 5 steps) to 23 min (32 atoms, 54 k-points, 7 steps) on 16 vCPUs, summing to 39 min.", "r²SCAN single point, 6 runs (spin-polarised): from 44 s (16 atoms, 196 k-points, cell with vacuum) to 6.5 min (32 atoms, 112 k-points, cell with vacuum) on 16 vCPUs (AMD EPYC), summing to 19 min.", "r²SCAN single point, 3 runs (4 atoms, spin-polarised): from 97 s (3,920 k-points) to 3.2 min (4,620 k-points) on 4 vCPUs (AMD EPYC), summing to 7.0 min.", "Together these used 16 vCPU-hours.", "These runs were for 5 cuts of its faces together."]}}